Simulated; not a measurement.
{"formula": "C4H6NiS6", "space_group": "P2_1/c", "property": "relaxed structure and formation energy", "method": {"name": "r²SCAN+rVV10", "program": "dft", "known_error": "On molecular and organic crystals with hydrogen in our tests, none with a Hubbard U, it put 14 formation energies 0.1 eV per atom below their measured enthalpies, and made volumes 5% too small, on average. Its competing phases and elements may have used any of our builds. Put on one zero, their energies agreed within 0.13 meV per atom in nine of ten, but about one magnetic run in fifty ended in another state."}, "notes": ["The hull is built from a list of measured and predicted phases of these elements, in the same method. Most of those were relaxed by a learned potential and then loosely by DFT, which in a few left the potential's cell as it was.", "In our tests the cohesive energies of 22 transition metals missed by 0.4 eV per atom on average, and a compound carries its elements' errors in proportion.", "The formation energy leaves out zero-point energy, which matters with so much hydrogen.", "The cohesive energy is relative to free atoms, and not to free molecules.", "An organic compound can lie far above the hull and still keep, since its bonds change only over high barriers.", "The groups are judged by their atoms' distances, and leave out bonds to metals.", "A label such as C1 counts that element's sites, in the structure's order.", "Our list of phases has no other structure of this formula, so none was compared."], "caution": "Some of these results are doubtful; see the notes after them.", "structure": {"cell": {"a": 5.228, "b": 6.013, "c": 16.418, "beta": 108.28}, "sites": [["Ni", "2a", 0, 0, 0], ["C", "4e", 0.301, 0.207, 0.8792], ["C", "4e", 0.476, 0.1405, 0.3481], ["H", "4e", 0.3152, 0.6564, 0.1103], ["H", "4e", 0.4139, -0.0318, 0.3518], ["H", "4e", 0.4669, 0.1785, 0.2823], ["S", "4e", 0.0432, 0.1794, 0.117], ["S", "4e", 0.1632, 0.5087, 0.3162], ["S", "4e", 0.2533, 0.2472, 0.4741]], "relaxed_in": "r²SCAN+rVV10", "before_relaxation": {"source": "a measured one from the Crystallography Open Database", "space_group": "P2_1/c", "cell": {"a": 5.317, "b": 6.152, "c": 16.612, "beta": 106.15}, "sites": [["Ni", "2a", 0, 0, 0], ["C", "4e", 0.3016, 0.2036, 0.8799], ["C", "4e", 0.4726, 0.1463, 0.3477], ["H", "4e", 0.3543, 0.6459, 0.1143], ["H", "4e", 0.4015, 0.0019, 0.3432], ["H", "4e", 0.4805, 0.1947, 0.2935], ["S", "4e", 0.0377, 0.1732, 0.116], ["S", "4e", 0.173, 0.5072, 0.3191], ["S", "4e", 0.247, 0.2489, 0.4724]]}}, "values": {"formation_energy_eV_per_atom": -0.08, "energy_above_hull_meV_per_atom": 114, "cohesive_energy_eV_per_atom": 4.09, "band_gap_eV": 0.86, "gap_is_direct": false, "least_direct_gap_eV": 0.99, "density_g_per_cm3": 2.07, "volume_Å3_per_atom": 14.41, "magnetic_order": "none", "covalent_groups_of_non_metals_per_formula_unit": {"C2H3S3": 2}, "dimensions_of_bonding": 0, "is_polar": false, "nearest_neighbours_Å": {"C–H": 1.09, "C–C": 1.49, "C–S": 1.67, "S–S": 2.04, "Ni–S": 2.14}, "neighbours": {"Ni": "4 S (2 at 2.14 and 2 at 2.15 Å) [NiS₄ square, angles 86 to 94°]", "C1": "1 C at 1.49 Å and 2 S at 1.67 and 1.68 Å", "C2": "3 H (2 at 1.09 and 1 at 1.10 Å) and 1 C at 1.49 Å", "H1, H2 and H3": "1 C at 1.09 to 1.10 Å", "S1": "1 S at 2.04 Å and 1 Ni at 2.15 Å (S–S–Ni 108°)", "S2": "1 C at 1.67 Å and 1 S at 2.04 Å (C–S–S 105°)", "S3": "1 C at 1.68 Å and 1 Ni at 2.14 Å (C–S–Ni 110°)"}, "lowest_mixture_of_other_formulas": [{"formula": "CH4", "space_group": "I-43m", "share_of_atoms": 0.441, "formation_energy_eV_per_atom": -0.258, "structure_is_from": "the Materials Project"}, {"formula": "S", "share_of_atoms": 0.235}, {"formula": "NiS2", "space_group": "Pa-3", "share_of_atoms": 0.176, "formation_energy_eV_per_atom": -0.46, "structure_is_from": "the Materials Project"}, {"formula": "C", "share_of_atoms": 0.147}], "energy_above_that_mixture_meV_per_atom": 114}, "measured": ["Measured at 297 K: a = 5.317 Å, b = 6.152 Å, c = 16.612 Å and β = 106.15° (Mahmoudkhani and Langer, Acta Crystallographica E, 2001; COD 2200100). The relaxed volume is 6.1% smaller. In the measured cell, the relaxed fractional coordinates put every atom but H within 0.07 Å of its measured place, and every H within 0.25 Å. A measured place of H is often rough, above all where it was found with X-rays, which hardly see H and put it too near the atom that it is bonded to.", "Measured: volume 15.35 Å³/atom (297 K, diffraction)."], "notes_on_the_results": {"notes": ["DFT reaches this structure both by itself and after a learned potential has taken the relaxation's first steps. No distortion of lower symmetry was looked for, except any that an order of spins or orbitals brings, so the crystal may be unstable against one.", "Its volume ends 6% smaller than in the measured structure from which it began. The calculation leaves out thermal and zero-point expansion.", "The strongest bonds, judged by their lengths, form separate NiC₄H₆S₆ groups, and the shortest contact between those is Ni–H at 2.90 Å. Between atoms other than H it is C–S at 3.66 Å.", "The formation energy is relative to ferromagnetic fcc Ni, graphite, H₂ molecules and orthorhombic S₈.", "The relaxed crystal is itself among the listed phases, and the Materials Project or the COD lists a sample in its space group.", "No lower state came from starting with parallel spins.", "The band gap is indirect, from the zone-boundary point k = (0.5, 0, 0) to Γ. The least direct gap lies at the zone-boundary point k = (0.5, 0, 0). Here k is in the reciprocal axes of the conventional cell.", "In our tests on crystals of molecules, so narrow a gap in r²SCAN+rVV10 was typically 40 to 50% narrower than HSE06's."]}, "run_times": {"relaxation_and_ground_state": ["The learned potential PET-OMat, first guess at the structure, which DFT may not use (34 atoms): 24 s on 4 vCPUs (AMD EPYC).", "r²SCAN+rVV10 single point, 6 runs (34 atoms): from 6 s (30 k-points, light settings) to 14 s (96 k-points) on 16 vCPUs (AMD EPYC), summing to 59 s.", "r²SCAN+rVV10 relaxation, 4 runs (34 atoms): from 9 s (40 k-points, 2 steps) to 32 s (16 k-points, 18 steps) on 16 vCPUs (AMD EPYC), summing to 77 s.", "r²SCAN+rVV10 single point with band energies, 2 runs (34 atoms, 50 k-points): 10 s (bands at 11 k-points) and 27 s (bands at 88 k-points) on 16 vCPUs (AMD EPYC).", "Together these used 48 vCPU-minutes."]}}